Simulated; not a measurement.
{"formula": "Ni7InGe2", "space_group": "I4/mmm", "property": "electric field gradients and quadrupole couplings", "method": {"name": "r²SCAN", "program": "our DFT code", "known_error": "In our tests on 74 crystals, 83 quadrupole couplings of various elements lay typically 10% from the measured ones, and within 25% four times in five, though small ones can be far off."}, "notes": ["The gradients are for atoms at rest. Vzz is the tensor's principal value of largest size. A coupling is the size of eQVzz/h, for the isotope's tabulated quadrupole moment Q (Stone, IAEA, INDC(NDS)-0833, 2021). A site's number counts its element's sites in the structure's order.", "Spin–orbit coupling is left out, which can move the gradients at and beside In. In our tests it moved some heavy elements' by next to nothing, and Bi's in Bi₂Se₃ by over half."], "caution": "Some of these results are doubtful; see the notes after them.", "structure": {"cell": {"a": 3.763, "c": 18.238}, "sites": [["Ni", "2a", 0, 0, 0], ["Ni", "4d", 0, 0.5, 0.25], ["Ni", "8g", 0, 0.5, 0.0995], ["In", "2b", 0, 0, 0.5], ["Ge", "4e", 0, 0, 0.1732]], "relaxed_in": "r²SCAN", "starting_structure": "a calculated one from the Alexandria database"}, "values": {"sites": {"Ni1": {"Vzz_1e21_V_per_m2": -1.24, "asymmetry": 0.0, "isotope": "61Ni", "quadrupole_coupling_size_MHz": 4.86, "highest_NQR_line_MHz": 2.43}, "Ni2": {"Vzz_1e21_V_per_m2": -0.43, "asymmetry": 0.0, "isotope": "61Ni", "quadrupole_coupling_size_MHz": 1.69, "highest_NQR_line_MHz": 0.844}, "Ni3": {"Vzz_1e21_V_per_m2": 0.77, "asymmetry": 0.5, "isotope": "61Ni", "quadrupole_coupling_size_MHz": 3.0, "highest_NQR_line_MHz": 1.56}, "In": {"Vzz_1e21_V_per_m2": -2.3, "asymmetry": 0.0, "Vzz_axis": "along c", "isotope": "115In", "quadrupole_coupling_size_MHz": 42.8, "highest_NQR_line_MHz": 7.14}, "Ge": {"Vzz_1e21_V_per_m2": 0.98, "asymmetry": 0.0, "isotope": "73Ge", "quadrupole_coupling_size_MHz": 4.64, "highest_NQR_line_MHz": 0.774}}}, "ground_state": {"method": "r²SCAN", "program": "our DFT code", "energy_above_hull_meV_per_atom": 128, "magnetic_order": "none"}, "notes_on_the_results": {"notes": ["By Löwdin's projections, In's p orbital along the axis of Vzz holds 0.92 electrons, and the two across it 0.86 each on average. These counts move charge from anions to cations, so they compare only between sites with like neighbours, and to about 0.03 electron. In our tests an imbalance of under 0.2 electron followed the gradient poorly.", "The gradient at Ni1, Ni2 and Ni3 is less sure than the known error says. In our repeats of gradients over 0.3 × 10²¹ V/m² that passed our other checks, our DFT code's and VASP's sizes differed by over a quarter at 17 of 48 sites of Ni and 12 of 44 of Ir, against 4% of all others.", "At Ni1, Ni2, Ni3 and Ge, a coarser mesh of k-points may change the gradient by up to a quarter, or by 0.04 × 10²¹ V/m² where it is small."]}, "run_times": {"this_property": ["Our DFT code, r²SCAN single point with electric field gradients, 2 runs (10 atoms): 20 s (1,600 k-points) and 33 s (3,125 k-points) on 16 vCPUs (Intel Xeon).", "Our DFT code, r²SCAN single point (10 atoms, 675 k-points): 36 s on 4 vCPUs (Intel Xeon).", "Together these used 17 vCPU-minutes."]}}